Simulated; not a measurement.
{"formula": "Mg4Cu3", "space_group": "P6/mmm", "property": "optical response and colour of a metal", "method": {"name": "r²SCAN", "program": "dft", "known_error": "In our tests on 21 metals, its reflectance near 633 nm missed the measured one by 4 percentage points in the median, but by 19 to 28 in copper, TiN and AuAl₂, and in an earlier test by 38 in VN."}, "notes": ["The spectrum is that of independent particles, without local fields or spin–orbit coupling. The free electrons' damping isn't calculated, but taken as 0.1 eV. The transitions between bands are smeared by 0.1 eV, and their lifetimes, which would smooth peaks and dips, are left out.", "A reflectance is a flat surface's at normal incidence, and the colour is that of its mirror reflection in daylight. They and ε are means over polarisations. The film is free-standing and has that mean ε, and the sunlight is AM1.5G. The sphere is far smaller than the wavelength, and a value for a range is a mean over photon energy.", "r²SCAN puts the filled d bands of Cu too high, so any transitions from them begin too low, in a true metal by some tenths of an eV.", "The lowest plasmon is taken as the first energy at which ε₁ rises through zero with an ε₂ under 2, or under 5 if that zero is sharp. The strongest peak of energy loss can lie far higher. Over 8 eV ε₁ often grazes zero, so the plasmon can be many eV wide, and another zero could have counted. Its energy hasn't been tested against measurement."], "values": {"unscreened_plasma_energy_of_free_electrons_eV": 6.31, "least_unscreened_plasma_energy_over_polarisations_eV": 5.88, "polarisation_of_plasmon_and_onset": "none, as they are those of the mean ε", "lowest_plasmon_eV": 11.27, "interband_onset_eV": null, "reflectance_percent": {"450 nm": 77, "550 nm": 86, "633 nm": 87, "650 nm": 87}, "permittivity_at_633_nm": {"ε1": -28, "ε2": 12}, "interband_ε2": {"0.5 eV": 47, "0.75 eV": 88, "1 eV": 85, "1.25 eV": 47, "1.5 eV": 31, "2 eV": 10, "3 eV": 5.3, "5 eV": 2.6}, "plasmonic_quality_−ε1/ε2_at_633_nm": 2.3, "colour_CIELAB": {"L*": 94, "a*": -1, "b*": 6, "C*": 6}, "sunlight_absorbed_by_an_opaque_piece_percent": 18, "daylight_through_a_10_nm_film_percent": 28, "width_of_hyperbolic_range_eV": 0.0, "absorption_of_a_small_sphere_in_water_um2_per_um3": {"400 to 700 nm": 13, "700 to 1350 nm": 1.7}, "mean_interband_ε2_from_800_to_2500_nm": 64}, "structure": {"cell": {"a": 5.002, "c": 5.297}, "sites": [["Mg", "2c", "1/3", "2/3", 0], ["Mg", "2e", 0, 0, 0.2551], ["Cu", "3g", 0.5, 0, 0.5]], "relaxed_in": "r²SCAN", "starting_structure": "a calculated one from the Alexandria database"}, "ground_state": {"method": "r²SCAN", "program": "dft", "energy_above_hull_meV_per_atom": 70, "magnetic_order": "none"}, "notes_on_the_results": {"notes": ["The free electrons' plasma energy is 6.31 eV (6.5 across c and 5.9 along c). With the transitions between bands, the lowest plasmon lies at 11.27 eV, where the mean ε₁ rises through zero and ε₂, with the free electrons' part, is 0.66.", "Up to 8 eV, the mean ε₂ of the transitions between bands has a local peak of 113 at 0.9 eV. It is already over 1 at 0.3 eV, the lowest energy that is looked at, so no onset is given. A clear window, in which it stays under 1 just above the plasmon, is looked for only where the plasmon lies under 5 eV.", "The absorption of a small sphere of it in water has no strong, clear peak between 0.5 and 5 eV, but rises to 200 μm² per μm³ by 5 eV. The sphere's plasmon needs ε₁ near −3.5 and a small ε₂.", "From 0.64 eV to 0.85 eV, ε₁ is negative for one polarisation and positive for another. But to count as hyperbolic it has to be larger in size than ε₂ in both, and no such range is 0.05 eV wide. Within that stretch it comes nearest at 0.76 eV, where ε is −17 + 97i across c and 17 + 108i along c."]}, "run_times": {"this_property": ["r²SCAN single point with independent-particle optics (7 atoms, 648 k-points, 84 bands, k·p interpolation between the k-points): 63 s on 4 vCPUs (Intel Xeon)."]}}